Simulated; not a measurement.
{"formula": "ZrPd", "space_group": "Cmcm", "property": "plasma frequency and Fermi velocity", "method": {"name": "r²SCAN", "program": "The DFT code and BoltzTraP2 26.3.1", "known_error": "In our tests on 28 metals, its plasma frequencies missed the measured ones by 13% in the median and were mostly too high, most of all in the magnets Fe and FeSn, at 1.7 and 2.6 times the measured."}, "notes": ["BoltzTraP2 interpolated the bands from 440 irreducible k-points. The sums over the Fermi surface are at 300 K, without spin–orbit coupling. The plasma frequency is Drude's, unscreened. All electrons are taken to have one mean free path λ, which isn't calculated. Correlations that make electrons heavier are left out."], "values": {"plasma_frequency_eV": 3.5, "rms_fermi_velocity_1e5_m_per_s": 4.29, "resistivity_times_mean_free_path_1e-16_ohm_m2": 18.2, "lowest_plasma_frequency_eV": 3.25, "highest_plasma_frequency_eV": 3.75, "resistivity_times_mean_free_path_along_best_axis_1e-16_ohm_m2": 15.4, "resistivity_times_mean_free_path_along_worst_axis_1e-16_ohm_m2": 21.7}, "structure": {"cell": {"a": 3.369, "b": 10.413, "c": 4.338}, "sites": [["Zr", "4c", 0, 0.1408, 0.25], ["Pd", "4c", 0, 0.4109, 0.25]], "relaxed_in": "r²SCAN", "starting_structure": "a calculated one from the Materials Project"}, "ground_state": {"method": "r²SCAN", "program": "dft", "energy_above_hull_meV_per_atom": 0, "magnetic_order": "none"}, "notes_on_the_results": {"notes": ["The plasma frequency is 3.75 eV along a, 3.47 along b and 3.25 along c, with a root mean square of 3.50.", "The resistivity times λ is 15.4 × 10⁻¹⁶ Ω m² along a, 18.7 along b and 21.7 along c, with a harmonic mean of 18.2."]}, "run_times": {"this_property": ["r²SCAN single point with band energies, 3 runs (4 atoms, 576 k-points): from 5 s (bands at 192 k-points) to 8 s (bands at 320 k-points) on 4 vCPUs (AMD EPYC), summing to 21 s.", "BoltzTraP2, band interpolation and Boltzmann transport, 2 runs (4 atoms, 4 bands): 3 s (192 irreducible k-points) and 3 s (440 irreducible k-points) on 4 vCPUs (AMD EPYC).", "Together these used 1.8 vCPU-minutes."]}}